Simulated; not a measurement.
{"formula": "MgRuSn2", "space_group": "Cmcm", "property": "Bader charges", "method": {"name": "r²SCAN, with Bader's analysis of the density", "program": "our DFT code", "known_error": "In our tests on over 100 crystals, our DFT code's and VASP's mean charges of an element differed by 0.01 e in the median, and by about 0.3 e at most, in perchlorates, where our DFT code's match a calculation with all the electrons."}, "notes": ["A Bader charge is not an oxidation state: in a salt it's usually smaller, and in an alloy it also counts how the atoms share the space.", "Our own script averages the atoms' charges, and gives any maximum of the density on a bond between two like atoms of a non-metal or metalloid to those atoms.", "Electrons between the atoms, as in an electride, count as an atom's unless the density has a maximum there.", "The values leave out spin–orbit coupling."], "caution": "The crystal's structure or ground state is in some doubt; see the notes after the results.", "structure": {"cell": {"a": 3.583, "b": 10.439, "c": 8.488}, "sites": [["Mg", "4c", 0, 0.0563, 0.25], ["Ru", "4c", 0, 0.7728, 0.25], ["Sn", "8f", 0, 0.3628, 0.0382]], "relaxed_in": "r²SCAN", "starting_structure": "a calculated one from the Alexandria database"}, "values": {"mean_charges_e": {"Mg": 1.56, "Ru": -1.31, "Sn": -0.12}, "mean_basin_volumes_Å3": {"Mg": 6.8, "Ru": 24.2, "Sn": 24.1}}, "ground_state": {"method": "r²SCAN", "program": "our DFT code", "energy_above_hull_meV_per_atom": 16, "magnetic_order": "antiferromagnetic"}, "notes_on_the_results": {"notes": ["The remaining notes are on the crystal's structure and ground state.", "Only some starts reach its moments, and DFT often gives such a metal moments that the real one lacks, so this one's may not be real."]}, "run_times": {"this_property": ["Our DFT code, r²SCAN single point with Bader charges (16 atoms, 288 k-points, spin-polarised): 75 s on 16 vCPUs (AMD EPYC)."]}}